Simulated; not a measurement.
{"formula": "Sn2P2O7", "space_group": "P-1", "property": "effective masses", "method": {"name": "r²SCAN without spin–orbit coupling or phonons, as the bare bands' conductivity masses, averaged over each edge's carriers at 300 K", "program": "The DFT code and BoltzTraP2 26.3.1", "known_error": "We have no test on bands as narrow as its holes', whose masses depend strongly on the functional, and whose real carriers often hop as small polarons, while in our tests the electrons' masses of 12 semiconductors were 8% off HSE06's."}, "notes": ["A carrier's mass is the harmonic mean over directions.", "The distance to the next band is the least at one k-point, among the states within 0.1 eV of the edge.", "A density-of-states mass gives the effective density of states at 300 K, and can lie under the conductivity mass where a band isn't parabolic.", "Coordinates of k are in the reciprocal axes of the conventional cell.", "The remaining notes are on the crystal's structure and ground state.", "The gap in r²SCAN is typically 20 to 30% too narrow, by our tests."], "values": {"electron_mass_mₑ": 0.88, "electron_masses_by_direction_mₑ": {"at 6° from [011]": 0.6, "at 21° from the normal to the bc plane": 1.0, "at 5° from [11−1]": 1.3}, "electron_density_of_states_mass_mₑ": 0.9, "effective_density_of_conduction_states_at_300_K_per_cm3": 2.1e+19, "conduction_bottom_at": "zone-boundary point k = (−0.5, 0.5, 0.5)", "distance_to_the_next_conduction_band_eV": 0.56, "hole_mass_mₑ": 8.5, "hole_masses_by_direction_mₑ": {"at 16° from the normal to the bc plane": 5.9, "at 17° from b": 7.1, "at 21° from [10−1]": 23}, "hole_density_of_states_mass_mₑ": 7.3, "effective_density_of_valence_states_at_300_K_per_cm3": 5e+20, "valence_top_at": "near k = (0.26, 0.28, −0.56)", "distance_to_the_next_valence_band_eV": 0.08}, "structure": {"cell": {"a": 5.32, "b": 11.554, "c": 11.699, "alpha": 99.82, "beta": 98.19, "gamma": 97.97}, "sites": [["Sn", "2i", 0.1549, 0.341, 0.4662], ["Sn", "2i", 0.2294, 0.8631, 0.9698], ["Sn", "2i", 0.2854, 0.0053, 0.6444], ["Sn", "2i", 0.3113, 0.5584, 0.1297], ["P", "2i", 0.1824, 0.2161, 0.8473], ["P", "2i", 0.1961, 0.7642, 0.3496], ["P", "2i", 0.2974, 0.62, 0.7626], ["P", "2i", 0.303, 0.1727, 0.2395], ["O", "2i", 0.0345, 0.7678, 0.0833], ["O", "2i", 0.0937, 0.2531, 0.7226], ["O", "2i", 0.1344, 0.5979, 0.6403], ["O", "2i", 0.1349, 0.1791, 0.3353], ["O", "2i", 0.1514, 0.1249, 0.1167], ["O", "2i", 0.1534, 0.7593, 0.4752], ["O", "2i", 0.1817, 0.6939, 0.8545], ["O", "2i", 0.2295, 0.0882, 0.8171], ["O", "2i", 0.3335, 0.8847, 0.3389], ["O", "2i", 0.3196, 0.6602, 0.2996], ["O", "2i", 0.3533, 0.5035, 0.7947], ["O", "2i", 0.429, 0.3009, 0.9056], ["O", "2i", 0.4217, 0.3105, 0.2458], ["O", "2i", 0.4695, 0.8913, 0.7382]], "relaxed_in": "r²SCAN", "starting_structure": "a measured one from the Crystallography Open Database"}, "ground_state": {"method": "r²SCAN", "program": "dft", "energy_above_hull_meV_per_atom": 0, "magnetic_order": "none"}, "run_times": {"this_property": ["r²SCAN single point with band energies, 6 runs (44 atoms, 16 k-points): from 12 s (bands at 1 k-point) to 1.9 min (bands at 320 k-points) on 16 vCPUs (AMD EPYC), summing to 7.0 min.", "BoltzTraP2, band interpolation and Boltzmann transport (44 atoms, 6 bands, 551 irreducible k-points): 5 s on 4 vCPUs (AMD EPYC).", "Together these used 1.9 vCPU-hours."]}}